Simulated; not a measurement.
{"formula": "GeS2", "space_group": "P2_1/c", "property": "point defect", "of": {"defect": "F on S's site", "site": ["S", "4e", 0.2213, 0.0364, 0.3779]}, "method": {"name": "r²SCAN+rVV10 supercell at one k-point, searched from several starting structures in PBEsol, corrected for its size, and set against HSE06's band edges", "program": "VASP 6.6.1, with our DFT code for the band edges and the permittivity, and pydefect 0.10.1 for the correction", "known_error": "Twenty donors' levels were 0.15 eV from measured ones on average, but the seven deeper than 0.1 eV were 0.4 off and the worst 1.4; formation energies were 0.5 eV off for Schottky and Frenkel pairs, nearly all in halides, and a like calculation of neutral oxygen vacancies was 0.8 eV off."}, "notes": ["Charges from +1 to −1 were calculated, in a supercell of 96 atoms whose images lie 13.2 Å apart. There, at one mean-value k-point, away from Γ, VASP relaxed ten defect structures with PBEsol, and then, with r²SCAN+rVV10, the best at each charge that the defect held. A relaxation stops, often at its first step in the second functional, once it is predicted to gain under 4 meV more in the first or 8 meV in the second, and that gain is counted. One that runs out of steps may have up to 50 meV left. The size correction (after Kumagai and Oba) uses a static permittivity of 4.2 to 8.0 by axis. Of three sites it is on the one that is lowest at a charge of +1, by 0.17 and 0.35 eV in PBEsol. Its other charges were started only there, and on another site its levels may differ. Of the eight sites that S has, only three were calculated.", "The remaining notes are on the crystal's structure and ground state.", "A real form can lie above another if it is made at high pressure or temperature. DFT can also misrank two forms, as r²SCAN puts rutile above anatase, and hcp Co above bcc.", "The gap in r²SCAN+rVV10 is typically 20 to 30% too narrow, by our tests."], "caution": "Some of these results are doubtful; see the notes after them.", "structure": {"cell": {"a": 6.719, "b": 16.122, "c": 11.445, "beta": 90.79}, "sites": [["Ge", "4e", 0.1576, 0.1527, 0.279], ["Ge", "4e", 0.1734, 0.6925, 0.7761], ["Ge", "4e", 0.329, 0.1516, 0.7208], ["Ge", "4e", 0.3399, 0.5026, 0.7045], ["S", "4e", 0.0731, 0.1691, 0.5998], ["S", "4e", 0.1686, 0.6772, 0.2133], ["S", "4e", 0.1763, 0.6091, 0.622], ["S", "4e", 0.2213, 0.0364, 0.3779], ["S", "4e", 0.2727, 0.1129, 0.1053], ["S", "4e", 0.3293, 0.2442, 0.8633], ["S", "4e", 0.3332, 0.0257, 0.8006], ["S", "4e", 0.4202, 0.6677, 0.9019]], "relaxed_in": "r²SCAN+rVV10", "starting_structure": "a measured one from the Crystallography Open Database"}, "values": {"host_band_gap_eV": 3.47, "stable_charges": [1, -1], "further_charges_may_be_stable": true, "transition_levels": [{"charges": "+1/-1", "above_valence_band_eV": 1.93, "below_conduction_band_eV": 1.54}], "formation_energy_with_fermi_level_at_valence_band_top_eV": {"+1": -0.52, "0": 1.43, "-1": 3.33}, "formation_energy_with_fermi_level_in_mid_gap_eV": 1.21, "growth_for_these_energies": {"favours_the_defect": "most", "chemical_potentials_from_elements_at_0_K_eV": {"F": -3.33, "S": -0.59}, "in_equilibrium_with": ["elemental Ge", "solid Ge₃F₈ from the Materials Project"]}, "capture_of_a_carrier": {"charge_before": -1, "captures": "hole", "zero_phonon_line_eV": 1.91, "relaxation_energy_eV": 0.69, "mean_phonon_energy_meV": 29, "huang_rhys_factor": 23.4, "classical_barrier_to_nonradiative_capture_eV": 0.54, "emission_peak_if_radiative_eV": 1.22, "emission_width_at_300_K_eV": 0.47}}, "ground_state": {"method": "r²SCAN+rVV10", "program": "our DFT code", "energy_above_hull_meV_per_atom": 8, "magnetic_order": "none"}, "notes_on_the_results": {"notes": ["Aligned by the mean electrostatic potential, HSE06's valence-band top lies 0.42 eV below r²SCAN+rVV10's, and its conduction-band bottom 0.30 eV above r²SCAN+rVV10's, whose gap is 2.75 eV with the supercell's settings. Unless it is said below, a deep level stays put while those edges move, so its depth changes by that edge's shift.", "The level (+1/−1) takes more than one electron at once, but there the charge 0 lies 0.02 eV higher, so near that a negative U isn't shown.", "At a charge of +1, it has 2 Ge at 1.87 to 2.20 Å, where S had 2 Ge at 2.23 Å, and lies 0.8 Å off the site, and one Ge atom has moved 0.7 Å away from the defect's site. At a charge of −1, it has 1 Ge at 1.78 Å, where S had 2 Ge at 2.23 Å, and lies 1.1 Å off the site.", "At a charge of −1 the defect can capture a hole from the valence-band top, which frees 1.91 eV. The atoms then move, by 5.2 amu^½ Å in mass-weighted distance, and give 0.69 eV to phonons, so the emission peaks at 1.22 eV. Of that relaxation, 0.07 eV is the correction for the cell's size, mostly for the ions' polarisation beyond it. The motion and its forces are only those within the cell. By the forces that set off that motion, the phonons' mean energy is 29 meV, and so the Huang–Rhys factor is 23. That makes the band 0.33 eV wide at half its height in the cold, and 0.47 eV at 300 K. The two states' parabolas cross 0.54 eV up, which is the classical barrier to capture without light. Any error in HSE06's gap passes into these energies. This capture is at the level (0/−1), 1.91 eV above the valence-band top and 1.56 eV below the conduction-band bottom. That isn't among the levels above, since the state at a charge of 0 misses being stable by 0.02 eV where it comes nearest. In that state, with one unpaired electron and 50% of the atoms' spin on one Ge, it has 1 Ge at 1.79 Å, where S had 2 Ge at 2.23 Å, and lies 0.7 Å off the site. Stiff modes rule the phonons' mean energy, so the Huang–Rhys factor is a lower bound. In our tests in GaN, this method's emission peaks were 0.15 to 0.9 eV too low.", "F₂ is taken as no richer than at 1000 K and 1 bar, and all else is at 0 K. With the Fermi level less than 0.52 eV above the valence-band top, or less than 0.13 eV below the conduction-band bottom, its energy is below zero, so it would form until it had pushed the Fermi level back.", "Only the nearest neighbours are listed, so longer bonds may be left out. HSE06 often makes so wide a gap too narrow, by a few tenths of an eV or, in the widest, by over 2 eV, so levels may lie further from one edge or both than is given, and one just inside the true gap may be missed. The edges' error also passes into the formation energies of charged states, and of those with a shallow or localised carrier.", "The remaining notes are on the crystal's structure and ground state.", "The crystal lies 8 meV per atom above another structure of this formula, a measured one (COD 1528803) in space group I-42d, whose strongest bonds, judged by their lengths, form a three-dimensional network."]}, "run_times": {"this_property": ["Our DFT code, r²SCAN single point, 2 runs (48 atoms): 10 s (8 k-points) and 20 s (36 k-points) on 16 vCPUs (AMD EPYC).", "Our DFT code, r²SCAN single point with band energies, 3 runs (48 atoms): from 15 s (8 k-points, bands at 15 k-points) to 27 s (8 k-points, bands at 37 k-points) on 16 vCPUs (AMD EPYC), summing to 63 s.", "Our DFT code, HSE06 single point with band energies (48 atoms, 4 k-points, bands at 2 k-points): 3.3 min on 32 vCPUs (AMD EPYC).", "Our DFT code, r²SCAN DFPT Γ-point phonons, permittivity and Born charges with their ground state (48 atoms, 16 k-points, 16-point k-mesh for the density and further k-points of its own for the field's response): 8.4 min on 16 vCPUs (AMD EPYC).", "pydefect, finite-size charge corrections, 10 runs: 2 s each on 4 vCPUs (Intel Xeon), summing to 20 s.", "Its runs, timed or not, include those on the perfect crystal, and any on an element, but not those behind its hull of competing phases."]}}